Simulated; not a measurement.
{"formula": "CaPtIn2", "space_group": "Cmcm", "property": "surface energy and work function", "of": {"face": "(0 1 0)", "termination": "Ca, with 2 In at 0.81 Å beneath it as cut"}, "method": {"name": "r²SCAN on a slab", "program": "dft", "known_error": "In our r²SCAN tests, work functions were 0.2 eV too low on average and up to 0.7 (37 faces of 16 crystals), and five elements' mean surface energies within 21% of measurement; compounds' are untested."}, "notes": ["The surface stress is rough: in our test on one face of a metal, it went from 0.8 to 1.9 N/m with the mesh and the thickness.", "The cut breaks 23.1 Ca–In (3.49 Å), 5.8 Ca–Pt (2.97 Å) and 5.8 In–In (3.13 Å) bonds per nm², for the two new faces together.", "The slab is bare and stoichiometric. A learned potential (PET-OMat) chose its cut and starting positions, from which r²SCAN relaxed it. A reconstruction may have been missed, and no other thickness was tried.", "The values leave out spin–orbit coupling."], "structure": {"cell": {"a": 4.425, "b": 10.468, "c": 7.831}, "sites": [["Ca", "4c", 0, 0.0669, 0.25], ["Pt", "4c", 0, 0.783, 0.25], ["In", "8f", 0, 0.3554, 0.0521]], "relaxed_in": "r²SCAN", "starting_structure": "a calculated one from the Materials Project", "slab": {"atoms": 24, "thickness_A": 15.7, "surface_cell": {"a": 4.43, "b": 7.83, "gamma": 90.0}}}, "values": {"surface_energy_J_per_m2": 0.82, "work_function_eV": 3.03, "tensile_surface_stress_averaged_over_directions_N_per_m": 0.4, "outer_atoms_move_out_from_slab_middle_A": {"Ca": -0.19}}, "ground_state": {"method": "r²SCAN", "program": "dft", "energy_above_hull_meV_per_atom": 0, "magnetic_order": "none"}, "run_times": {"this_property": ["The learned potential PET-OMat, first guess at the structure, which DFT may not use (8 atoms): 11 s on 4 vCPUs (AMD EPYC).", "The learned potential PET-OMat, screening and relaxations of candidate slabs, 3 runs (at most 112 atoms): from 21 s (1 face) to 2.6 min (14 faces) on 16 vCPUs, summing to 3.3 min.", "r²SCAN relaxation in a fixed cell, 3 runs (cell with vacuum): from 28 s (16 atoms, 81 k-points, 4 steps) to 58 s (40 atoms, 20 k-points, 5 steps) on 16 vCPUs (AMD EPYC), summing to 2.0 min.", "r²SCAN single point, 6 runs: from 16 s (8 atoms, 1,183 k-points) to 62 s (40 atoms, 42 k-points, cell with vacuum) on 16 vCPUs (AMD EPYC), summing to 3.0 min.", "Together these used 2.2 vCPU-hours.", "These runs were for 3 cuts of its faces together."]}}